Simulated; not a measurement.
{"formula": "SbO(AsO4)", "space_group": "P2_12_12_1", "property": "band gap under pressure", "method": {"name": "r²SCAN, from cells of slightly less and more volume with the shape and atoms relaxed, at 0 K", "program": "dft", "known_error": "In our tests of r²SCAN on nine mostly stiff crystals without moments, the gap's dE/d ln V was on average 1.0 eV from the measured one and its dE/dP 7 meV per GPa, though a soft crystal's error per GPa can be many times that."}, "notes": ["The slopes leave out spin–orbit coupling, which can change them.", "The remaining notes are on the crystal's structure and ground state.", "The gap in r²SCAN is typically 20 to 30% too narrow, by our tests."], "caution": "Some of these results are doubtful; see the notes after them.", "structure": {"cell": {"a": 4.923, "b": 8.789, "c": 9.215}, "sites": [["Sb", "4a", 0.1171, 0.152, 0.3972], ["As", "4a", 0.1069, 0.5291, 0.7879], ["O", "4a", 0.0503, 0.5011, 0.9675], ["O", "4a", 0.0797, 0.8243, 0.0283], ["O", "4a", 0.1778, 0.6123, 0.2454], ["O", "4a", 0.1869, 0.0201, 0.8061], ["O", "4a", 0.2226, 0.706, 0.7494]], "relaxed_in": "r²SCAN", "starting_structure": "a calculated one from the Materials Project"}, "values": {"gap_slope_with_pressure_meV_per_GPa": null, "gap_slope_with_log_volume_eV": null, "least_direct_gap_slope_with_log_volume_eV": null, "hydrostatic_bulk_modulus_GPa": 64.7}, "ground_state": {"method": "r²SCAN", "program": "dft", "energy_above_hull_meV_per_atom": 0, "band_gap_eV": 2.82, "band_gap_with_spin_orbit_eV": 2.82, "magnetic_order": "none"}, "notes_on_the_results": {"notes": ["With 2% less and more volume (steps of 0.02 in ln V), and the shape and atoms relaxed, the pressure changes by +1.31 and −1.28 GPa, which is a bulk modulus of 64.7 GPa. Each 1% of volume changes a by 0.19%, b by 0.59% and c by 0.23%.", "The r²SCAN gap changes by +135 meV when squeezed and by −153 meV when stretched. Those make no single slope. The squeezed side alone gives a dE/d ln V of −6.74 eV and the stretched side −7.63, and neither counts as a result.", "The least direct gap changes by +135 meV when squeezed and by −166 meV when stretched. Those make no single slope. The squeezed side alone gives a dE/d ln V of −6.74 eV and the stretched side −8.28, and neither counts as a result.", "The remaining notes are on the crystal's structure and ground state.", "Only estimates put some other structures of this formula higher, so one may still be lower. They rest partly on a stored DFT result in the DFT code's r²SCAN+rVV10, shifted by a fit to the scale of the DFT code's r²SCAN, and partly on a structure that a learned potential relaxed, and DFT didn't."]}, "run_times": {"this_property": ["r²SCAN relaxation in a fixed cell, 8 runs (28 atoms, 90 k-points): from 27 s (2 steps) to 66 s (6 steps) on 16 vCPUs (AMD EPYC), summing to 6.7 min.", "r²SCAN single point with band energies, 3 runs (28 atoms, 24 k-points, bands at 47 k-points): 20 to 22 s each on 16 vCPUs (AMD EPYC), summing to 64 s.", "Together these used 2.1 vCPU-hours."]}}